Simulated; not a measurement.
{"formula": "BaAg2SnSe2S2", "space_group": "C2", "property": "surface energy and band edges", "of": {"face": "(2 2 -1)", "terminations": ["Ag, with Ba at 0.62 Å beneath it as cut", "Se, with Sn at 0.12 Å beneath it as cut"]}, "method": {"name": "r²SCAN+rVV10 on a slab, with HSE06 for the band edges that are marked so", "program": "dft", "known_error": "We haven't tested such a face's values against measurement."}, "notes": ["The cut breaks 2.9 Ag–S (2.47 to 2.80 Å), 2.9 Ag–Se (2.98 Å), 2.9 Ba–S (3.31 to 3.38 Å), 2.9 Ba–Se (3.37 Å) and 1.4 Sn–Se (2.53 Å) bonds per nm², for the two new faces together.", "The slab's two sides differ, so its energy and stress are their means, and any pair of numbers is in the order of the terminations.", "The slab is bare and stoichiometric. A learned potential (PET-OMat) chose its cut and starting positions, from which r²SCAN+rVV10 relaxed it, with its middle held. A reconstruction may have been missed.", "The values leave out spin–orbit coupling.", "The remaining notes are on the crystal's structure and ground state.", "r²SCAN+rVV10 puts Cu's and Ag's filled d levels too high, so such a compound's gap is typically 0.6 to 1.1 eV too narrow, and can close."], "caution": "Some of these results are doubtful; see the notes after them.", "values": {"mean_surface_energy_J_per_m2": 0.55, "ionisation_energy_eV": null, "electron_affinity_eV": null, "mean_tensile_surface_stress_averaged_over_directions_N_per_m": 0.4, "outer_atoms_move_out_from_slab_middle_A": [{"Ag": -0.45}, {"Se": 0.07}]}, "structure": {"cell": {"a": 10.749, "b": 7.295, "c": 7, "beta": 130.13}, "sites": [["Ag", "4c", 0.183, 0, 0.1677], ["Ba", "2a", 0, 0.4966, 0], ["Sn", "2b", 0, 0.0166, 0.5], ["Se", "4c", 0.1719, 0.8072, 0.465], ["S", "4c", 0.1713, 0.2009, 0.8723]], "relaxed_in": "r²SCAN+rVV10", "starting_structure": "a calculated one from the Open Quantum Materials Database", "slab": {"atoms": 48, "thickness_A": 18.0, "surface_cell": {"a": 6.5, "b": 10.84, "gamma": 82.4}}}, "ground_state": {"method": "r²SCAN+rVV10", "program": "dft", "energy_above_hull_meV_per_atom": 4, "magnetic_order": "none"}, "notes_on_the_results": {"notes": ["Once relaxed, the slab seems to have an electric field inside, which tilts its levels from one face to the other. So its levels are unreliable, and aren't given as values.", "Relaxing forms new Ag–Se bonds of 2.64 Å in place of severed ones.", "It moves Sn atoms by up to 1.0 Å, so the values are of a face that has rearranged, and may no longer end as it was cut.", "Another cut of this face gives 0.61 J/m², as the mean of its two sides."]}, "run_times": {"this_property": ["The learned potential PET-OMat, first guess at the structure, which DFT may not use (8 atoms): 12 s on 4 vCPUs (AMD EPYC).", "The learned potential PET-OMat, screening and relaxations of candidate slabs, 5 runs (at most 128 atoms): from 43 s (1 face) to 3.8 min (12 faces) on 16 vCPUs (AMD EPYC), summing to 8.3 min.", "r²SCAN+rVV10 single point, 21 runs: from 17 s (32 atoms, 6 k-points, cell with vacuum) to 8.6 min (96 atoms, 27 k-points, cell with vacuum) on 16 vCPUs, summing to 43 min.", "r²SCAN+rVV10 single point, 5 runs: from 24 s (8 atoms, 160 k-points) to 41 s (8 atoms, 200 k-points) on 4 vCPUs (AMD EPYC), summing to 2.9 min.", "r²SCAN+rVV10 relaxation in a fixed cell, 9 runs (cell with vacuum): from 38 s (24 atoms, 16 k-points, 6 steps) to 7.8 min (96 atoms, 12 k-points, 9 steps) on 16 vCPUs (AMD EPYC), summing to 22 min.", "r²SCAN+rVV10 single point with band energies, 3 runs (cell with vacuum): from 74 s (40 atoms, 20 k-points, bands at 16 k-points) to 2.0 min (48 atoms, 15 k-points, bands at 17 k-points) on 16 vCPUs (AMD EPYC), summing to 4.8 min.", "r²SCAN+rVV10 single point with band energies, 2 runs (8 atoms, bands at 1 k-point): 16 s (80 k-points) and 19 s (100 k-points) on 4 vCPUs (AMD EPYC).", "HSE06 single point with band energies (8 atoms, 80 k-points, bands at 1 k-point): 39 s on 16 vCPUs (AMD EPYC).", "HSE06 single point, 4 runs (cell with vacuum): from 78 s (24 atoms, 9 k-points) to 8.7 min (64 atoms, 4 k-points) on 16 vCPUs (AMD EPYC), summing to 14 min.", "Together these used 25 vCPU-hours.", "These runs were for 6 cuts of its faces together."]}}